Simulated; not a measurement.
{"formula": "LaCuOSe", "space_group": "P4/nmm", "property": "the gap, split-off energies, and Rashba and valley splittings of an insulator", "method": {"name": "a study of the band edges with spin–orbit coupling, starting from the crystal as relaxed in r²SCAN", "program": "dft", "settings": {"functional": "r2SCAN"}, "run_in": "r²SCAN with spin–orbit coupling", "as_run": ["The DFT code calculated the crystal again in r²SCAN with spin–orbit coupling, self-consistently and with no atom moved."], "in_general": "The DFT code finds the band edges self-consistently with spin–orbit coupling, on the ground state's structure. A Rashba or other linear coefficient is half the slope at which the spins' branches part, from where time reversal joins them. In r²SCAN, split-off energies lie typically 5% under the measurements in Carrier and Wei (arXiv:cond-mat/0403409). One giant Rashba splitting matches Sakano's photoemission (arXiv:1205.3005). The gaps are too narrow. The DFT code gives the levels and spins. Our own scripts take their differences and slopes, and take the crystal field out of a split-off energy by Hopfield's model."}, "notes": ["The DFT code calculated the crystal again in r²SCAN with spin–orbit coupling, self-consistently and with no atom moved.", "The crystal has an inversion, which with time reversal keeps every level twofold, so no band's spins are split."], "structure": {"origin_choice": 2, "cell": {"a": 4.057, "c": 8.815}, "sites": [["La", "2c", 0.25, 0.25, 0.3596], ["Cu", "2a", 0.75, 0.25, 0], ["O", "2b", 0.75, 0.25, 0.5], ["Se", "2c", 0.25, 0.25, 0.8331]], "relaxed_in": "r²SCAN", "starting_structure": "a measured one from the Crystallography Open Database"}, "values": {"band_gap_with_spin–orbit_coupling_in_r²SCAN_in_eV": 1.79, "split-off_energy_of_the_valence_edge_in_r²SCAN_in_eV": null, "spin_splitting_at_the_valence_edge_in_r²SCAN_in_meV": 0, "linear_coefficient_of_the_valence_edge's_spin_splitting_in_r²SCAN_in_eV_Å": 0, "share_of_Rashba's_pattern_in_the_valence_edge's_spins_in_r²SCAN_in_%": 0, "share_of_the_valence_edge's_spins_on_one_axis_in_r²SCAN_in_%": null, "overall_share_of_the_valence_edge's_spins_on_one_axis_in_r²SCAN_in_%": null, "split-off_energy_of_the_conduction_edge_in_r²SCAN_in_eV": null, "spin_splitting_at_the_conduction_edge_in_r²SCAN_in_meV": 0, "linear_coefficient_of_the_conduction_edge's_spin_splitting_in_r²SCAN_in_eV_Å": 0, "share_of_Rashba's_pattern_in_the_conduction_edge's_spins_in_r²SCAN_in_%": 0, "share_of_the_conduction_edge's_spins_on_one_axis_in_r²SCAN_in_%": null, "overall_share_of_the_conduction_edge's_spins_on_one_axis_in_r²SCAN_in_%": null, "valley_splitting_of_the_valence_edge_in_r²SCAN_in_meV": 0}, "notes_on_the_results": {"notes": ["Band gap with the coupling: 1.79 eV, direct, at Γ, against 1.84 eV without it.", "Without the coupling, neither edge is a threefold level that lies clear of the other bands, so no split-off energy is given."]}, "run_times": {"this_calculation": ["r²SCAN+SOC single point with band energies (8 atoms, 64 k-points, with a search for the band edges over many further k-points): 10 s on 16 vCPUs (Intel Xeon)."]}}